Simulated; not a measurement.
{"formula": "Rb2NaNp3O12", "space_group": "R-3m", "property": "relaxed structure and formation energy", "method": {"name": "r²SCAN", "program": "dft", "known_error": "On compounds of Pa to Cm in our tests, with or without rVV10, it missed over 50 measured formation enthalpies by 0.07 to 0.08 eV per atom and 147 volumes by 2.2% on average."}, "notes": ["A learned potential took the relaxation's first steps, and DFT finished it. No distortion of lower symmetry was looked for, except any that an order of spins or orbitals brings, so the crystal may be unstable against one.", "The values with spin–orbit coupling rest on a further run, with no atom moved. All the others leave it out. With Pa to Cm we haven't tested the coupling's effect on the formation energy against measurement, and it can differ much between functionals and between programs.", "The hull is built from a list of measured and predicted phases of these elements, in the same method. Most of those were relaxed by a learned potential and then loosely by DFT, which in a few left the potential's cell as it was.", "In our tests the cohesive energies of Th to Cm missed by up to 1 eV per atom.", "A label such as O1 counts that element's sites, in the structure's order.", "The formation energy is relative to bcc Rb, bcc Na, α-Np and O₂ molecules.", "Our list of phases has no other structure of this formula, so none was compared.", "Neptunium has no stable isotope, so this crystal is radioactive.", "Where empty 5f levels set the gap, that in r²SCAN can be far narrower than a hybrid functional's, and we haven't tested it against measurement.", "With spin–orbit coupling a gap in r²SCAN is usually too narrow, so it needn't be nearer the real one than the gap without."], "values": {"formation_energy_eV_per_atom": -2.564, "energy_above_hull_meV_per_atom": 66, "cohesive_energy_eV_per_atom": 5.33, "band_gap_eV": 1.2, "gap_is_direct": true, "least_direct_gap_eV": 1.2, "density_g_per_cm3": 5.62, "volume_Å3_per_atom": 18.0, "magnetic_order": "none", "formation_energy_with_spin_orbit_eV_per_atom": -2.617, "band_gap_with_spin_orbit_eV": 0.79, "least_direct_gap_with_spin_orbit_eV": 0.79, "dimensions_of_bonding": 3, "is_polar": false, "nearest_neighbours_Å": {"Np–O": 1.82, "Na–O": 2.39, "Rb–O": 3.17}, "neighbours": {"Rb": "9 O (3 at 3.17, 3 at 3.43 and 3 at 3.62 Å) [9 more O at 4.00 to 4.03 Å]", "Na": "6 O at 2.39 Å [NaO₆ octahedron, angles 79 to 101°]", "Np": "6 O (2 at 1.82 and 4 at 2.11 Å, the nearest two 180° apart) [NpO₆ octahedron, uneven bonds, angles 86 to 94°]", "O1": "2 Np at 2.11 Å (145° apart) and 2 Rb at 3.43 and 3.62 Å", "O2": "1 Np at 1.82 Å, 1 Na at 2.39 Å and 1 Rb at 3.17 Å"}, "shortest_distances_of_other_pairs_Å": {"Na–Np": 3.71}, "lowest_mixture_of_other_formulas": [{"formula": "Rb2Np2O7", "space_group": "Imma", "share_of_atoms": 0.611, "formation_energy_eV_per_atom": -2.879, "structure_is_by_analogy": true}, {"formula": "Na2Np2O7", "space_group": "C2/m", "share_of_atoms": 0.306, "formation_energy_eV_per_atom": -2.841, "structure_is_by_analogy": true}, {"formula": "O2", "space_group": "C2/m", "share_of_atoms": 0.083, "formation_energy_eV_per_atom": -0.028, "structure_is_from": "the Materials Project"}], "energy_above_that_mixture_meV_per_atom": 66}, "structure": {"cell": {"a": 8.028, "c": 17.417}, "sites": [["Rb", "6c", 0, 0, 0.3817], ["Na", "3a", 0, 0, 0], ["Np", "9d", 0.5, 0, 0.5], ["O", "18h", 0.1279, 0.8721, 0.1763], ["O", "18h", 0.1529, 0.8471, 0.9372]], "relaxed_in": "r²SCAN", "before_relaxation": {"source": "a calculated one from the Alexandria database", "space_group": "R-3m", "cell": {"a": 8.079, "c": 17.919}, "sites": [["Rb", "6c", 0, 0, 0.3785], ["Na", "3a", 0, 0, 0], ["Np", "9d", 0.5, 0, 0.5], ["O", "18h", 0.1272, 0.8728, 0.1728], ["O", "18h", 0.157, 0.843, 0.9366]]}}, "notes_on_the_results": {"notes": ["Through its 6 O, Na shares corners with 6 Np. Through its 6 O, Np shares corners with 2 Na and 4 Np (Np–O–Np 145°). That count leaves out Rb.", "No moments survive from a start with parallel spins.", "The band gap is direct, at Γ. The conduction bands are as low at the zone-boundary point k = (0, 0, 1.5), to within 0.01 eV. Here k is in the reciprocal axes of the conventional cell."]}, "run_times": {"relaxation_and_ground_state": ["The learned potential PET-OMat, first guess at the structure, which DFT may not use (18 atoms): 6 s on 4 vCPUs (AMD EPYC).", "r²SCAN single point, 3 runs (18 atoms): from 23 s (3×3×3 k-mesh) to 53 s (5×5×5 k-mesh) on 4 vCPUs (Intel Xeon), summing to 2.1 min.", "r²SCAN single point (18 atoms, 3×3×3 k-mesh, spin-polarised): 28 s on 16 vCPUs (Intel Xeon).", "r²SCAN relaxation (18 atoms, 3×3×3 k-mesh, 9 steps): 2.1 min on 4 vCPUs (Intel Xeon).", "r²SCAN single point with band energies (18 atoms, 3×3×3 k-mesh, bands at 43 k-points): 11 s on 16 vCPUs (Intel Xeon).", "r²SCAN single point with band energies (18 atoms, 3×3×3 k-mesh, bands at 13 k-points): 30 s on 4 vCPUs (Intel Xeon).", "r²SCAN+SOC single point with band energies, 2 runs (18 atoms, 3×3×3 k-mesh): 72 s (bands at 9 k-points) and 3.9 min (with a search for the band edges over many further k-points) on 16 vCPUs (Intel Xeon).", "Together these used 1.9 vCPU-hours."]}}